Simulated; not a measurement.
{"formula": "KSn2Br5", "space_group": "I4/mcm", "property": "spin–orbit splittings at the band edges", "method": {"name": "r²SCAN with spin–orbit coupling", "program": "dft", "known_error": "In our tests on 11 semiconductors with no atom heavier than tellurium, r²SCAN's split-off energies were typically 5% under the measured ones (in Carrier and Wei, arXiv:cond-mat/0403409), while its gaps are usually too narrow, and its spin splittings have had only one test against measurement (Sakano et al., arXiv:1205.3005)."}, "notes": ["The bands, and so the gap, were made self-consistent with spin–orbit coupling, with no atom moved.", "The crystal has an inversion, which with time reversal keeps every level twofold, so no band's spins are split.", "Coordinates of k are in the reciprocal axes of the conventional cell.", "The remaining notes are on the crystal's structure and ground state.", "The gap of a halide in r²SCAN+rVV10 is typically 25 to 35% too narrow, by our tests."], "values": {"r²SCAN_gap_without_the_coupling_eV": 2.52, "r²SCAN_gap_with_the_coupling_eV": 2.46, "valence_top_at": "near k = (0.29, 0.29, 1)", "conduction_bottom_at": "zone-boundary point k = (0, 0, 1)", "valence_spin_splitting_meV": 0, "valence_spin_splitting_coefficient_α_eV_Å": 0, "conduction_spin_splitting_meV": 0, "conduction_spin_splitting_coefficient_α_eV_Å": 0}, "structure": {"cell": {"a": 8.284, "c": 14.345}, "sites": [["K", "4a", 0, 0, 0.25], ["Sn", "8h", 0.1746, 0.6746, 0], ["Br", "4c", 0, 0, 0], ["Br", "16l", 0.162, 0.662, 0.3609]], "relaxed_in": "r²SCAN+rVV10", "starting_structure": "a calculated one from the Materials Project"}, "ground_state": {"method": "r²SCAN+rVV10", "program": "dft", "energy_above_hull_meV_per_atom": 0, "magnetic_order": "none"}, "notes_on_the_results": {"notes": ["Without the coupling, neither edge is a threefold level that lies clear of the other bands, so no split-off energy is given."]}, "run_times": {"this_property": ["r²SCAN single point, 2 runs (16 atoms): 9 s (3×3×3 k-mesh) and 14 s (75 k-points) on 4 vCPUs (AMD EPYC).", "r²SCAN single point with band energies, 2 runs (16 atoms, 3×3×3 k-mesh): 7 s (bands at 26 k-points) and 10 s (bands at 38 k-points) on 16 vCPUs (AMD EPYC).", "r²SCAN+SOC single point with band energies (16 atoms, 3×3×3 k-mesh, with a search for the band edges over many further k-points): 12 s on 16 vCPUs (AMD EPYC).", "Together these used 9.3 vCPU-minutes."]}}